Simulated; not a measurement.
{"formula": "GeTe", "space_group": "Pmmn", "property": "dielectric response", "method": {"name": "r²SCAN perturbation theory for the field, and r²SCAN+rVV10 finite displacements for the vibrations, at 0 K", "program": "dft", "known_error": "In our tests against measurements, in r²SCAN, electronic permittivities were typically 5% off (81 crystals)."}, "notes": ["The values leave out spin–orbit coupling."], "caution": "Some of these results are doubtful; see the notes after them.", "structure": {"origin_choice": 2, "cell": {"a": 4.188, "b": 5.954, "c": 4.285}, "sites": [["Ge", "2a", 0.25, 0.25, 0.1928], ["Te", "2b", 0.25, 0.75, 0.2515]], "relaxed_in": "r²SCAN+rVV10", "starting_structure": "a calculated one from the Alexandria database"}, "values": {"static_permittivity": null, "electronic_permittivity": null, "ionic_permittivity": null, "refractive_index": null, "principal_refractive_indices": null, "birefringence": null, "reflectance_below_the_gap": null, "electronic_polarisability_Å3_per_formula_unit": null, "static_permittivity_tensor": null, "electronic_permittivity_tensor": null, "born_charges_e": null, "infrared_active_frequencies_cm-1": null, "permittivity_that_each_adds": null, "other_optical_frequencies_cm-1": null, "highest_polar_longitudinal_frequency_cm-1": null}, "ground_state": {"method": "r²SCAN+rVV10", "program": "dft", "energy_above_hull_meV_per_atom": 46, "magnetic_order": "none"}, "notes_on_the_results": {"notes": ["The numbers that follow are only as calculated, and are too unsure to count as results. In r²SCAN+rVV10 the least direct gap is only 0.25 eV, under our limit of 0.3 eV, below which the response to a field may not be converged.", "Electronic permittivity ε∞, with the ions held: 58.53 along a, 84.41 along b and 42.68 along c, with a mean of 61.87. Well below the gap and above the vibrations, the mean gives a refractive index of 7.866, and the birefringence is 2.655. The least direct gap is only 0.25 eV in r²SCAN+rVV10, whose gaps are usually too narrow, so the electronic permittivity and the figures that grow with it may be too large. In our tests r²SCAN's ε∞ was 7% above measurement in GaAs, but 29% in Cu₂O, whose band edge has d states.", "Born charges in e, as means over directions: Ge +7.72 (principal values +5.36, +7.77 and +10.02), Te −7.72 (principal values −10.02, −7.77 and −5.36).", "The static permittivity is too unsure to count as a result. A vibration at Γ is imaginary, at 97i cm⁻¹, so in r²SCAN+rVV10 the crystal would distort, unless zero-point motion or heat holds it. The ions' response holds only at a minimum. Moving the atoms along the vibration at 97i cm⁻¹ would lower the space group to Pmn2_1. From the electrons and the real vibrations alone, the static permittivity would be 58.5 along a, 84.4 along b and 101 along c, with a mean of 81.4. That leaves out a polar vibration that came out imaginary or at zero, so a real crystal's value may be far higher for a field along that vibration's dipole.", "Optical vibrations at Γ, without the longitudinal shift, in cm⁻¹: 97i*, 29i*, 47, 54, 55, 85, 89, 99*, 108. Those marked * are infrared-active. The lowest optical vibration's kinetic energy is 64% Ge and 36% Te, and the highest one's 59% Te and 41% Ge. With the field that a long polar wave brings, the highest frequency in any direction is 152 cm⁻¹, and that vibration's kinetic energy is 64% Ge and 36% Te.", "The remaining notes are on the crystal's structure and ground state.", "The crystal lies 46 meV per atom above another structure of this formula, one from Alexandria in space group R-3m, whose strongest bonds, judged by their lengths, form layers.", "Another structure of this formula, one from the Materials Project in space group R3m, lies 21 meV per atom below the crystal.", "In r²SCAN+rVV10, a gap as narrow as this crystal's is often half the real one, or less."]}, "run_times": {"this_property": ["r²SCAN+rVV10 finite-difference Γ-point phonons with their ground state (4 atoms, 350 k-points): 13 s on 16 vCPUs (AMD EPYC).", "r²SCAN DFPT permittivity and Born charges with their ground state (4 atoms, 350 k-points, 3,120-point k-mesh for the density and further k-points of its own for the field's response): 5.8 min on 16 vCPUs (Intel Xeon).", "Together these used 96 vCPU-minutes."]}}